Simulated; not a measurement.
{"formula": "CsAc(SeO3)2", "space_group": "C2/c", "property": "orbital make-up of the electronic states", "method": {"name": "r²SCAN, with Löwdin's projections of the states", "program": "our DFT code", "known_error": "In our tests on 61 crystals, our DFT code and VASP agreed within 0.05 eV on a centre and 1 point on a share nine times in ten, but another choice of orbitals often changes a share by 10 to 60% of itself, and typically moves a centre by 0.1 eV, or by 0.3 for an early metal's d and 0.7 for a metal's p."}, "notes": ["Our DFT code projects the states on free atoms' orbitals, made orthogonal by Löwdin's method, and our own script averages over energy, so counts and shares are approximate.", "A shell's centre is the mean energy of the middle 80% of its filled states, over all its element's atoms, and its marks are the means around their 10% and 90% points. Its count includes its share of the bonds, so a formally empty shell has one too.", "What a shell has below the lowest energy that is counted, as in the 2s bands of N, O and F, is left out, so its count can be short.", "Energies are from the valence-band top, and states are counted down to −12 eV, or −17 for Cs 5p. A shell may have gaps between its marks, so its centre is a mean and needn't be a level. Weight in a distant band can pull a mark far out, and the centre too.", "The shares of the highest filled and the lowest empty state are means over any states that are degenerate with them. Those within 0.3 eV can differ, since a flatter band nearby can outweigh that state.", "The rest of the states lies in shells that aren't named, such as most elements' outer s, or in no orbital, as between the atoms. Most metals' empty p shells aren't projected on, so their neighbours' counts and shares take in part of that weight.", "The empty d shell of Cs isn't projected on, so the other atoms' shares take in part of that weight.", "The d shell of Ac is wide enough to take in part of the neighbours' states, so its weight in the filled states can be too high.", "The f shell of Ac is empty in the free atom, so its count is mixed in from other states, and its weight in the filled states depends much on the projection.", "These states are calculated without spin–orbit coupling, which would split Cs 5p and Se 4p.", "The remaining notes are on the crystal's structure and ground state.", "The gap in r²SCAN is typically 20 to 30% too narrow, by our tests."], "structure": {"cell": {"a": 9.131, "b": 11.167, "c": 8.163, "beta": 109.11}, "sites": [["Cs", "4e", 0, 0.1633, 0.25], ["Ac", "4e", 0, 0.5643, 0.25], ["Se", "8f", 0.2044, 0.1174, 0.7975], ["O", "8f", 0.1015, 0.3909, 0.076], ["O", "8f", 0.1784, 0.2622, 0.7353], ["O", "8f", 0.2221, 0.0424, 0.6249]], "relaxed_in": "r²SCAN", "starting_structure": "a calculated one from the Alexandria database"}, "values": {"filled_shells": {"Cs 5p": {"electrons_per_atom": 6.0, "centre_eV": -6.3, "lower_mark_eV": -6.5, "upper_mark_eV": -5.2}, "Ac 6d": {"electrons_per_atom": 1.0, "centre_eV": -3.06, "lower_mark_eV": -6.3, "upper_mark_eV": -1.0}, "Ac 5f": {"electrons_per_atom": 0.4, "centre_eV": -2.55, "lower_mark_eV": -6.7, "upper_mark_eV": -0.7}, "Se 4p": {"electrons_per_atom": 2.1, "centre_eV": -4.52, "lower_mark_eV": -6.2, "upper_mark_eV": -1.2}, "O 2p": {"electrons_per_atom": 4.8, "centre_eV": -2.22, "lower_mark_eV": -5.3, "upper_mark_eV": -0.6}}, "shares_within_0.3_eV_of_the_valence_band_top_percent": {"O 2p": 72, "Se 4p": 12, "Ac 6d": 1, "Ac 5f": 1, "the rest": 14}, "shares_within_0.3_eV_of_the_conduction_band_bottom_percent": {"Se 4p": 44, "O 2p": 23, "Ac 6d": 9, "Ac 5f": 2, "the rest": 23}, "shares_of_the_highest_filled_state_percent": {"O 2p": 70, "Se 4p": 15, "the rest": 15}, "shares_of_the_lowest_empty_state_percent": {"Se 4p": 40, "O 2p": 19, "Ac 6d": 14, "Ac 5f": 2, "the rest": 25}}, "ground_state": {"method": "r²SCAN", "program": "our DFT code", "energy_above_hull_meV_per_atom": 7, "magnetic_order": "none"}, "notes_on_the_results": {"notes": ["The highest energy at which Cs 5p holds most of the states is −6.19 eV, and the next band begins 0.60 eV above that."]}, "run_times": {"this_property": ["Our DFT code, r²SCAN single point with density of states (20 atoms, 4×4×4 k-mesh, 8×8×8 k-mesh for the density of states): 97 s on 16 vCPUs (Intel Xeon)."]}}